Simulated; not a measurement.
{"formula": "VFeNiGa", "space_group": "F-43m", "property": "Bader charges", "method": {"name": "r²SCAN, with Bader's analysis of the density", "program": "our DFT code", "known_error": "In our tests on over 100 crystals, our DFT code's and VASP's mean charges of an element differed by 0.01 e in the median, and by about 0.3 e at most, in perchlorates, where our DFT code's match a calculation with all the electrons."}, "notes": ["A Bader charge is not an oxidation state: in a salt it's usually smaller, and in an alloy it also counts how the atoms share the space.", "Our own script averages the atoms' charges, and gives any maximum of the density on a bond between two like atoms of a non-metal or metalloid to those atoms.", "Electrons between the atoms, as in an electride, count as an atom's unless the density has a maximum there.", "The remaining notes are on the crystal's structure and ground state.", "r²SCAN puts the magnetic metals Cr, Fe and Co too low in energy beside many of their compounds, so one that has been made can seem unstable, most of all where that element is among its competing phases.", "r²SCAN can give a metal moments that are too large, or that the real one lacks, and can choose the wrong order."], "caution": "The crystal's structure or ground state is in some doubt; see the notes after the results.", "values": {"mean_charges_e": {"V": 0.99, "Fe": -0.31, "Ni": -0.63, "Ga": -0.05}, "mean_basin_volumes_Å3": {"V": 9.9, "Fe": 12.5, "Ni": 12.8, "Ga": 12.8}}, "structure": {"cell": {"a": 5.771}, "sites": [["V", "4a", 0, 0, 0], ["Fe", "4c", 0.25, 0.25, 0.25], ["Ni", "4d", 0.75, 0.75, 0.75], ["Ga", "4b", 0.5, 0.5, 0.5]], "relaxed_in": "r²SCAN", "starting_structure": "a calculated one from the Open Quantum Materials Database"}, "ground_state": {"method": "r²SCAN", "program": "our DFT code", "energy_above_hull_meV_per_atom": 38, "magnetic_order": "antiferromagnetic"}, "notes_on_the_results": {"notes": ["The remaining notes are on the crystal's structure and ground state.", "In its magnetic order, a distortion strains the crystal by up to 0.9%, which is averaged out in the structure that is given."]}, "run_times": {"this_property": ["Our DFT code, r²SCAN single point with Bader charges (8 atoms, 2,048 k-points, spin-polarised): 52 s on 16 vCPUs (AMD EPYC)."]}}